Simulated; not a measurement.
{"formula": "Mn6Ni16P7", "space_group": "Fm-3m", "property": "Bader charges", "method": {"name": "r²SCAN, with Bader's analysis of the density", "program": "our DFT code", "known_error": "In our tests on over 100 crystals, our DFT code's and VASP's mean charges of an element differed by 0.01 e in the median, and by about 0.3 e at most, in perchlorates, where our DFT code's match a calculation with all the electrons."}, "notes": ["Sites are numbered by element in the order of the structure's list, and are given only where an element's atoms differ by 0.05 e or more.", "A Bader charge is not an oxidation state: in a salt it's usually smaller, and in an alloy it also counts how the atoms share the space.", "Our own script averages the atoms' charges, and gives any maximum of the density on a bond between two like atoms of a non-metal or metalloid to those atoms.", "Electrons between the atoms, as in an electride, count as an atom's unless the density has a maximum there.", "The remaining notes are on the crystal's structure and ground state.", "r²SCAN can give a metal moments that are too large, or that the real one lacks, and can choose the wrong order."], "caution": "The crystal's structure or ground state is in some doubt; see the notes after the results.", "structure": {"cell": {"a": 10.914}, "sites": [["Mn", "24e", 0.3084, 0, 0], ["Ni", "32f", 0.1169, 0.1169, 0.1169], ["Ni", "32f", 0.3353, 0.3353, 0.3353], ["P", "4a", 0, 0, 0], ["P", "24d", 0, 0.25, 0.25]], "relaxed_in": "r²SCAN", "starting_structure": "a measured one from the Crystallography Open Database"}, "values": {"mean_charges_e": {"Mn": 0.81, "Ni": -0.08, "P": -0.52}, "charges_of_unlike_sites_e": {"Ni1": 0.03, "Ni2": -0.19, "P1": -0.38, "P2": -0.54}, "mean_basin_volumes_Å3": {"Mn": 11.3, "Ni": 10.4, "P": 12.9}}, "ground_state": {"method": "r²SCAN", "program": "our DFT code", "energy_above_hull_meV_per_atom": 0, "magnetic_order": "antiferromagnetic"}, "notes_on_the_results": {"notes": ["The remaining notes are on the crystal's structure and ground state.", "In its magnetic order, a distortion strains the crystal by up to 0.3% and shifts atoms by up to 0.08 Å, which is averaged out in the structure that is given."]}, "run_times": {"this_property": ["Our DFT code, r²SCAN single point with Bader charges (58 atoms, 256 k-points, spin-polarised): 12 min on 16 vCPUs (AMD EPYC)."]}}